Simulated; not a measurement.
{"formula": "YCuSnSe2S", "space_group": "Cmcm", "property": "band gap under pressure", "method": {"name": "r²SCAN, from cells of slightly less and more volume with the shape and atoms relaxed, at 0 K", "program": "dft", "known_error": "In our tests of r²SCAN on nine mostly stiff crystals without moments, the gap's dE/d ln V was on average 1.0 eV from the measured one and its dE/dP 7 meV per GPa, though a soft crystal's error per GPa can be many times that."}, "notes": ["The slopes leave out spin–orbit coupling, which can change them.", "The remaining notes are on the crystal's structure and ground state.", "r²SCAN puts Cu's and Ag's filled d levels too high, so such a compound's gap is typically 0.6 to 1.1 eV too narrow, and can close."], "caution": "Some of these results are doubtful; see the notes after them.", "values": {"gap_slope_with_pressure_meV_per_GPa": null, "gap_slope_with_log_volume_eV": null, "least_direct_gap_slope_with_log_volume_eV": null, "hydrostatic_bulk_modulus_GPa": 58.8}, "structure": {"cell": {"a": 3.982, "b": 13.291, "c": 10.252}, "sites": [["Y", "4a", 0, 0, 0], ["Cu", "4c", 0, 0.4762, 0.25], ["Sn", "4c", 0, 0.7471, 0.25], ["Se", "8f", 0, 0.3556, 0.0689], ["S", "4c", 0, 0.0743, 0.25]], "relaxed_in": "r²SCAN", "starting_structure": "a calculated one from the Open Quantum Materials Database"}, "ground_state": {"method": "r²SCAN", "program": "dft", "energy_above_hull_meV_per_atom": 67, "band_gap_eV": 1.48, "band_gap_with_spin_orbit_eV": 1.43, "magnetic_order": "none"}, "notes_on_the_results": {"notes": ["With 2% less and more volume (steps of 0.02 in ln V), and the shape and atoms relaxed, the pressure changes by +1.23 and −1.12 GPa, which is a bulk modulus of 58.8 GPa. Each 1% of volume changes a by 0.26%, b by 0.39% and c by 0.35%.", "The r²SCAN gap changes by −33 meV when squeezed and by +24 meV when stretched. Those make no single slope. The squeezed side alone gives a dE/d ln V of 1.65 eV and the stretched side 1.18, and neither counts as a result.", "The least direct gap changes by +27 meV when squeezed and by −35 meV when stretched. Those make no single slope. The squeezed side alone gives a dE/d ln V of −1.33 eV and the stretched side −1.75, and neither counts as a result.", "A small strain leads to a lower energy, so the structure may be unstable, and these results are for it with its symmetry kept."]}, "run_times": {"this_property": ["r²SCAN relaxation in a fixed cell, 6 runs (12 atoms, 180 k-points): from 11 s (2 steps) to 26 s (5 steps) on 16 vCPUs (AMD EPYC), summing to 1.7 min.", "r²SCAN single point with band energies, 3 runs (12 atoms, 48 k-points, bands at 32 k-points): 44 to 46 s each on 4 vCPUs (Intel Xeon), summing to 2.2 min.", "Together these used 36 vCPU-minutes."]}}